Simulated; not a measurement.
{"formula": "LaTa7O19", "space_group": "P-6c2", "property": "surface energy and band edges", "of": {"face": "(1 0 -1 1)", "terminations": ["Ta (out of TaO), with LaO2 (out of LaTaO3) at 0.18 Å, 3 O (out of 4 O) at 0.50 Å and O at 0.88 Å beneath it as cut", "O (out of 4 O), with TaO (out of LaTaO3) at 0.22 Å, O (out of TaO) at 0.49 Å and TaO at 0.97 Å beneath it as cut"]}, "method": {"name": "r²SCAN on a slab", "program": "dft"}, "notes": ["The cut isn't flat, but goes round some atoms.", "The cut breaks 13.1 Ta–O (1.99 to 2.47 Å) and 3.1 La–O (2.47 to 2.66 Å) bonds per nm², for the two new faces together.", "The slab's two sides differ, so its energy and stress are their means, and any pair of numbers is in the order of the terminations.", "The slab is bare and stoichiometric. A learned potential (PET-OMat) chose its cut.", "The values leave out spin–orbit coupling.", "The remaining notes are on the crystal's structure and ground state.", "In a wide-gap oxide of Ti, V, Nb, Ta, Mo or W, the gap in r²SCAN is typically 0 to 15% below the measured edge of absorption, by our tests.", "With spin–orbit coupling a gap in r²SCAN is usually too narrow, so it needn't be nearer the real one than the gap without."], "caution": "Some of these results are doubtful; see the notes after them.", "structure": {"cell": {"a": 6.243, "c": 20.029}, "sites": [["La", "2a", 0, 0, 0], ["Ta", "2c", "1/3", "2/3", 0], ["Ta", "12l", 0.0265, 0.3351, 0.1563], ["O", "4g", 0, 0, 0.1327], ["O", "4h", "1/3", "2/3", 0.1681], ["O", "6k", 0.0425, 0.2905, 0.25], ["O", "12l", 0.0977, 0.3888, 0.0575], ["O", "12l", 0.4206, 0.0877, 0.6538]], "relaxed_in": "r²SCAN", "starting_structure": "a calculated one from the Materials Project", "slab": {"atoms": 162, "thickness_A": 15.7, "surface_cell": {"a": 6.24, "b": 20.98, "gamma": 81.4}}}, "values": {"mean_surface_energy_J_per_m2": null, "ionisation_energy_eV": null, "electron_affinity_eV": null}, "ground_state": {"method": "r²SCAN", "program": "dft", "energy_above_hull_meV_per_atom": 0, "magnetic_order": "none"}, "notes_on_the_results": {"notes": ["As cut, the slab has an electric field inside, from a polar cut or from charge that passes between its sides, and it wasn't relaxed. Another termination of this face needn't have one. Such a field tilts a slab's levels, and makes its energy depend on its thickness. So its figures are unreliable, and none is given as a value.", "The remaining notes are on the crystal's structure and ground state.", "The ground state's band edges weren't searched for again with spin–orbit coupling, so its gap with that may be too wide."], "on_the_method": {"known_error": "None applies, since it gives no value."}}, "run_times": {"this_property": ["The learned potential PET-OMat, first guess at the structure, which DFT may not use (54 atoms): 13 s on 4 vCPUs (AMD EPYC).", "The learned potential PET-OMat, screening and relaxations of candidate slabs, 10 runs: from 9 s (at most 128 atoms) to 6.4 min (at most 200 atoms, 1 face) on 16 vCPUs, summing to 38 min.", "r²SCAN single point, 16 runs: from 32 s (108 atoms, 4 k-points, cell with vacuum) to 11 min (162 atoms, 27 k-points, cell with vacuum) on 16 vCPUs (AMD EPYC), summing to 70 min.", "r²SCAN single point, 5 runs (54 atoms): from 68 s (20 k-points) to 84 s (28 k-points) on 4 vCPUs (AMD EPYC), summing to 6.3 min.", "r²SCAN single point, 3 runs (270 atoms, cell with vacuum): from 11 min (18 k-points) to 35 min (27 k-points) on 32 vCPUs, summing to 58 min.", "r²SCAN relaxation in a fixed cell, 2 runs (6 k-points, cell with vacuum): 88 s (108 atoms, 8 steps) and 7.1 min (216 atoms, 9 steps) on 16 vCPUs (AMD EPYC).", "r²SCAN single point with band energies (216 atoms, 8 k-points, bands at 17 k-points, cell with vacuum): 9.5 min on 16 vCPUs (AMD EPYC).", "r²SCAN single point with band energies, 2 runs (54 atoms, bands at 1 k-point): 26 s (9 k-points) and 28 s (16 k-points) on 4 vCPUs (AMD EPYC).", "HSE06 single point with band energies (54 atoms, 9 k-points, bands at 1 k-point): 59 s on 16 vCPUs (AMD EPYC).", "HSE06 single point (108 atoms, 4 k-points, cell with vacuum): 42 min on 32 vCPUs (AMD EPYC).", "Together these used 88 vCPU-hours.", "These runs were for 6 cuts of its faces together."]}}